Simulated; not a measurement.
{"series": "Binding of C₂H₄NO₂⁻, to give Ru(III) with n × glycinate, at a net charge of +3 − n", "what_changes": "the number of ligands, n", "about": "These values are gathered from the members' own records, and the series may have further members that aren't given here. A pair of members is compared in the methods that have both. The methods disagree on it if two put it in opposite orders, each by more than any stated margin, and it's otherwise too close to tell if one is within that margin. Signs are counted likewise. A percentage is null where the mean size is within the margin. Agreement between methods doesn't show that they're right.", "quantities": [{"quantity": "log₁₀ K of binding, with 12 outer waters", "methods_and_checks": ["Single points in def2-TZVPD and SMD water, with any CCSD(T) in a local approximation (DLPNO) and near its basis limit, on B3LYP-D4's structures and vibrations of the lowest forms that a learned potential proposed, at 25 °C. Any CCSD(T) has ωB97M-V's outer waters. All methods share their arrangements, which scatter by about 6 kJ/mol a solute, so small differences between members may be chance. Against 553 binding constants that were measured, or follow from measured constants, ωB97M-V's values with 12 outer waters were 2.5 powers of ten off on average (50% of their mean size), with a mean error of +1.8. The other methods' average misses were: PBE0-D3(BJ) 3.3, r²SCAN-D4 2.9, CCSD(T) 2.5 (on 131). Between like-charged cases that differ only in the ion or the ligand, the 2741 changes were off by 67% of their measured mean size, and 92% of the 1754 of a power of ten or more had the right sign. Within one oxidation state, the 2708 changes were off by 67% of their measured mean size, and 92% of the 1736 of a power of ten or more had the right sign. The check of ωB97M-V, whose marks were 2 powers of ten, 50% and 85%, was missed."], "members": [{"member": "n = 1", "note": "[Ru(H₂O)₆]³⁺ + C₂H₄NO₂⁻ ⇌ [Ru(C₂H₄NO₂)(H₂O)₄]²⁺ + 2 H₂O.", "ωB97M-V": 12.9, "PBE0-D3(BJ)": 14.0, "r²SCAN-D4": 12.7}, {"member": "n = 2", "note": "[Ru(C₂H₄NO₂)(H₂O)₄]²⁺ + C₂H₄NO₂⁻ ⇌ [Ru(C₂H₄NO₂)₂(H₂O)₂]⁺ + 2 H₂O.", "ωB97M-V": 14.5, "PBE0-D3(BJ)": 16.2, "r²SCAN-D4": 14.4}, {"member": "n = 3", "note": "[Ru(C₂H₄NO₂)₂(H₂O)₂]⁺ + C₂H₄NO₂⁻ ⇌ [Ru(C₂H₄NO₂)₃] + 2 H₂O.", "ωB97M-V": 9.2, "PBE0-D3(BJ)": 9.2, "r²SCAN-D4": 8.0}], "agreement": {"margin": 0.5, "all methods": {"on_each_member's_sign": {"agree": 3, "disagree": 0}, "on_each_pair's_order": {"agree": 3, "disagree": 0}}, "PBE0-D3(BJ) against ωB97M-V": {"on_each_member's_sign": {"agree": 3, "disagree": 0}, "on_each_pair's_order": {"agree": 3, "disagree": 0}, "mean_difference": 0.933, "mean_absolute_difference_as_percent_of_the_mean_size": 7.7, "mean_absolute_difference_in_changes_between_members_as_percent_of_their_mean_size": 32.1}, "r²SCAN-D4 against ωB97M-V": {"on_each_member's_sign": {"agree": 3, "disagree": 0}, "on_each_pair's_order": {"agree": 3, "disagree": 0}, "mean_difference": -0.5, "mean_absolute_difference_as_percent_of_the_mean_size": 4.1, "mean_absolute_difference_in_changes_between_members_as_percent_of_their_mean_size": 20.8}}}, {"quantity": "log₁₀ K of binding, with no outer waters", "methods_and_checks": ["Single points in def2-TZVPD and SMD water, with any CCSD(T) in a local approximation (DLPNO) and near its basis limit, on B3LYP-D4's structures and vibrations of the lowest forms that a learned potential proposed, at 25 °C. Each species' form was chosen by ωB97M-V, allowing for outer waters, and so needn't be its lowest without them, or in another method. Against 553 binding constants that were measured, or follow from measured constants, ωB97M-V's values with no outer waters were 9.3 powers of ten off on average (185% of their mean size), with a mean error of +9.3. The other methods' average misses were: PBE0-D3(BJ) 10.0, r²SCAN-D4 10.1, LC-ωPBE-D3(BJ) 10.4, CCSD(T) 9.1 (on 188). Between like-charged cases that differ only in the ion or the ligand, the 2741 changes were off by 121% of their measured mean size, and 93% of the 1754 of a power of ten or more had the right sign. Within one oxidation state, the 2708 changes were off by 120% of their measured mean size, and 93% of the 1736 of a power of ten or more had the right sign. The check of ωB97M-V, whose marks were 2 powers of ten, 50% and 85%, was missed."], "members": [{"member": "n = 1", "note": "[Ru(H₂O)₆]³⁺ + C₂H₄NO₂⁻ ⇌ [Ru(C₂H₄NO₂)(H₂O)₄]²⁺ + 2 H₂O.", "ωB97M-V": 28.3, "PBE0-D3(BJ)": 30.2, "r²SCAN-D4": 30.2, "LC-ωPBE-D3(BJ)": 29.8}, {"member": "n = 2", "note": "[Ru(C₂H₄NO₂)(H₂O)₄]²⁺ + C₂H₄NO₂⁻ ⇌ [Ru(C₂H₄NO₂)₂(H₂O)₂]⁺ + 2 H₂O.", "ωB97M-V": 22.7, "PBE0-D3(BJ)": 23.9, "r²SCAN-D4": 23.7, "LC-ωPBE-D3(BJ)": 24.0}, {"member": "n = 3", "note": "[Ru(C₂H₄NO₂)₂(H₂O)₂]⁺ + C₂H₄NO₂⁻ ⇌ [Ru(C₂H₄NO₂)₃] + 2 H₂O.", "ωB97M-V": 19.2, "PBE0-D3(BJ)": 20.3, "r²SCAN-D4": 19.9, "LC-ωPBE-D3(BJ)": 20.6}], "agreement": {"margin": 0.5, "all methods": {"on_each_member's_sign": {"agree": 3, "disagree": 0}, "on_each_pair's_order": {"agree": 3, "disagree": 0}}, "PBE0-D3(BJ) against ωB97M-V": {"on_each_member's_sign": {"agree": 3, "disagree": 0}, "on_each_pair's_order": {"agree": 3, "disagree": 0}, "mean_difference": 1.4, "mean_absolute_difference_as_percent_of_the_mean_size": 6.0, "mean_absolute_difference_in_changes_between_members_as_percent_of_their_mean_size": 8.8}, "r²SCAN-D4 against ωB97M-V": {"on_each_member's_sign": {"agree": 3, "disagree": 0}, "on_each_pair's_order": {"agree": 3, "disagree": 0}, "mean_difference": 1.2, "mean_absolute_difference_as_percent_of_the_mean_size": 5.1, "mean_absolute_difference_in_changes_between_members_as_percent_of_their_mean_size": 13.2}, "LC-ωPBE-D3(BJ) against ωB97M-V": {"on_each_member's_sign": {"agree": 3, "disagree": 0}, "on_each_pair's_order": {"agree": 3, "disagree": 0}, "mean_difference": 1.4, "mean_absolute_difference_as_percent_of_the_mean_size": 6.0, "mean_absolute_difference_in_changes_between_members_as_percent_of_their_mean_size": 2.2}}}, {"quantity": "the product's shortest bond from the centre to that ligand, in Å", "methods_and_checks": ["B3LYP-D4 in C-PCM water, with no outer waters. Each species' form was chosen by ωB97M-V, allowing for outer waters, and so needn't be its lowest without them, or in another method."], "members": [{"member": "n = 1", "note": "In [Ru(C₂H₄NO₂)(H₂O)₄]²⁺.", "B3LYP-D4": 1.966}, {"member": "n = 2", "note": "In [Ru(C₂H₄NO₂)₂(H₂O)₂]⁺.", "B3LYP-D4": 1.982}, {"member": "n = 3", "note": "In [Ru(C₂H₄NO₂)₃].", "B3LYP-D4": 2.008}]}]}